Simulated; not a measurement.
{"formula": "NaTcMnAs2", "space_group": "I-4m2", "property": "band gap", "method": {"name": "HSE06, without phonons or spin–orbit coupling", "program": "dft", "known_error": "In our tests HSE06 closed several narrow gaps, of up to 0.3 eV, and an optical one of 0.75 eV. A zero can also be false where the real crystal has a lower symmetry."}, "notes": ["The run keeps the crystal's symmetry, so it could miss a gap that needs orbitals or charges to order.", "The remaining notes are on the crystal's structure and ground state.", "r²SCAN can give a metal moments that are too large, or that the real one lacks, and can choose the wrong order."], "caution": "The crystal's structure or ground state is in some doubt; see the notes after the results.", "structure": {"cell": {"a": 3.938, "c": 12.502}, "sites": [["Na", "2a", 0, 0, 0], ["Tc", "2c", 0, 0.5, 0.25], ["Mn", "2d", 0, 0.5, 0.75], ["As", "4e", 0, 0, 0.3684]], "relaxed_in": "r²SCAN", "starting_structure": "a calculated one from the Alexandria database"}, "values": {"band_gap_eV": 0.0}, "ground_state": {"method": "r²SCAN", "program": "dft", "energy_above_hull_meV_per_atom": 122, "band_gap_eV": 0.0, "magnetic_order": "ferromagnetic", "kind_of_order_is_decided_in_this_method": false}, "notes_on_the_results": {"notes": ["Neither spin has a gap at the Fermi level in HSE06.", "The remaining notes are on the crystal's structure and ground state.", "The magnetic order is undecided, since the lowest states are too close to rank with confidence."]}, "run_times": {"this_property": ["HSE06 single point with band energies (5 atoms, 147 k-points, bands at 8 k-points, spin-polarised): 57 s on 16 vCPUs (Intel Xeon).", "HSE06 single point (5 atoms, 147 k-points, spin-polarised): 36 s on 16 vCPUs (Intel Xeon).", "Together these used 25 vCPU-minutes."]}}